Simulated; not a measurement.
{"formula": "LaTa7O19", "space_group": "P-6c2", "property": "relaxed structure and formation energy", "method": {"name": "r²SCAN", "program": "dft", "known_error": "On oxides and halides in our tests, it missed measured formation enthalpies by 0.07 eV per atom and volumes by 1% on average. Its competing phases and elements may have used one too. Put on one zero, their energies agreed within 0.13 meV per atom in nine of ten, but about one magnetic run in fifty ended in another state."}, "notes": ["A learned potential took the relaxation's first steps, and DFT finished it. No distortion of lower symmetry was looked for, except any that an order of spins or orbitals brings, so the crystal may be unstable against one.", "The values with spin–orbit coupling rest on a further run, with no atom moved. All the others leave it out.", "The hull is built from a list of measured and predicted phases of these elements, in the same method. Most of those were relaxed by a learned potential and then loosely by DFT, which in a few left the potential's cell as it was.", "In our tests the cohesive energies of 22 transition metals missed by 0.4 eV per atom on average, and a compound carries its elements' errors in proportion.", "A label such as Ta1 counts that element's sites, in the structure's order.", "The formation energy is relative to double hcp La, bcc Ta and O₂ molecules.", "Our list of phases has no other structure of this formula, so none was compared.", "In a wide-gap oxide of Ti, V, Nb, Ta, Mo or W, the gap in r²SCAN is typically 0 to 15% below the measured edge of absorption, by our tests.", "With spin–orbit coupling a gap in r²SCAN is usually too narrow, so it needn't be nearer the real one than the gap without."], "caution": "Some of these results are doubtful; see the notes after them.", "values": {"formation_energy_eV_per_atom": -3.213, "energy_above_hull_meV_per_atom": 0, "cohesive_energy_eV_per_atom": 7.42, "band_gap_eV": 3.68, "gap_is_direct": true, "least_direct_gap_eV": 3.68, "density_g_per_cm3": 8.4, "volume_Å3_per_atom": 12.52, "magnetic_order": "none", "formation_energy_with_spin_orbit_eV_per_atom": -3.208, "band_gap_with_spin_orbit_eV": 3.57, "least_direct_gap_with_spin_orbit_eV": 3.57, "dimensions_of_bonding": 3, "is_polar": false, "nearest_neighbours_Å": {"Ta–O": 1.91, "La–O": 2.47}, "neighbours": {"La": "8 O (6 at 2.47 and 2 at 2.66 Å)", "Ta1": "6 O at 1.99 Å [TaO₆ octahedron, angles 82 to 100°]", "Ta2": "7 O (6 at 1.91 to 2.07 and 1 at 2.47 Å) [TaO₇ pentagonal bipyramid]", "O1": "3 Ta at 2.07 Å and 1 La at 2.66 Å", "O2": "3 Ta at 2.01 Å", "O3": "2 Ta at 1.91 Å (159° apart)", "O4": "2 Ta at 1.99 and 2.02 Å (136° apart) and 1 La at 2.47 Å", "O5": "3 Ta (1 at 1.98, 1 at 1.99 and 1 at 2.47 Å, the nearest two 156° apart)"}, "shortest_distances_of_other_pairs_Å": {"Ta–Ta": 3.46, "La–Ta": 3.6}, "lowest_mixture_of_other_formulas": [{"formula": "Ta2O5", "space_group": "C2/c", "share_of_atoms": 0.518, "formation_energy_eV_per_atom": -3.09, "structure_is_by_analogy": true}, {"formula": "LaTa3O9", "space_group": "P2_1/m", "share_of_atoms": 0.481, "formation_energy_eV_per_atom": -3.315, "structure_is_by_analogy": true}], "energy_above_that_mixture_meV_per_atom": -14}, "structure": {"cell": {"a": 6.243, "c": 20.029}, "sites": [["La", "2a", 0, 0, 0], ["Ta", "2c", "1/3", "2/3", 0], ["Ta", "12l", 0.0265, 0.3351, 0.1563], ["O", "4g", 0, 0, 0.1327], ["O", "4h", "1/3", "2/3", 0.1681], ["O", "6k", 0.0425, 0.2905, 0.25], ["O", "12l", 0.0977, 0.3888, 0.0575], ["O", "12l", 0.4206, 0.0877, 0.6538]], "relaxed_in": "r²SCAN", "before_relaxation": {"source": "a calculated one from the Materials Project", "space_group": "P-6c2", "cell": {"a": 6.25, "c": 20.044}, "sites": [["La", "2a", 0, 0, 0], ["Ta", "2c", "1/3", "2/3", 0], ["Ta", "12l", 0.0264, 0.335, 0.1563], ["O", "4g", 0, 0, 0.1326], ["O", "4h", "1/3", "2/3", 0.168], ["O", "6k", 0.0421, 0.29, 0.25], ["O", "12l", 0.0976, 0.3882, 0.0574], ["O", "12l", 0.4203, 0.0873, 0.6536]]}}, "notes_on_the_results": {"notes": ["Through its 8 O, La shares edges with 9 Ta. Through its 6 O, Ta1 shares edges with 3 La, and corners with 6 Ta (Ta–O–Ta 136°). Through its 7 O, Ta2 shares edges with 1 La and 4 Ta, and corners with 4 Ta.", "The relaxed crystal is itself among the listed phases, one from the Materials Project, and the Materials Project or the COD lists a sample in its space group.", "No moments survive from a start with parallel spins.", "The band gap is direct, at K. The conduction bands are as low at M, to within 0.01 eV.", "Its band edges weren't searched for again with spin–orbit coupling, so its gap with that may be too wide."]}, "run_times": {"relaxation_and_ground_state": ["The learned potential PET-MAD, first guess at the structure, which DFT may not use (54 atoms): 13 s on 4 vCPUs (Intel Xeon).", "r²SCAN single point (54 atoms, 32 k-points, spin-polarised): 21 s on 16 vCPUs (AMD EPYC).", "r²SCAN single point, 2 runs (54 atoms): 24 s (16 k-points) and 82 s (72 k-points) on 4 vCPUs (Intel Xeon 6975P-C).", "r²SCAN relaxation (54 atoms, 32 k-points, 5 steps): 22 s on 16 vCPUs (AMD EPYC).", "r²SCAN single point with band energies (54 atoms, 32 k-points, bands at 27 k-points): 94 s on 4 vCPUs (Intel Xeon 6975P-C).", "r²SCAN single point with band energies (54 atoms, 32 k-points, bands at 24 k-points): 24 s on 16 vCPUs (AMD EPYC).", "r²SCAN+SOC single point with band energies (54 atoms, 16 k-points, bands at 9 k-points): 53 s on 16 vCPUs (AMD EPYC).", "Together these used 46 vCPU-minutes."]}}